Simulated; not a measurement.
{"formula": "HfSnS3", "space_group": "Pnma", "property": "point defect", "of": {"defect": "Nb on Hf's site"}, "method": {"name": "HSE06 supercell at one k-point, with the atoms held where r²SCAN+rVV10 left them after a search in PBEsol, and corrected for its size", "program": "VASP 6.6.1, with our DFT code for the band gap and the permittivities, and pydefect 0.10.1 for the correction"}, "notes": ["Charges from +1 to −3 were calculated, in a supercell of 60 atoms whose images lie 9.9 Å apart. There, at one mean-value k-point, away from Γ, VASP relaxed 21 defect structures with PBEsol, and then, with r²SCAN+rVV10, the best at each charge that the defect held. A relaxation stops, often at its first step in the second functional, once it is predicted to gain under 4 meV more in the first or 8 meV in the second, and that gain is counted. One that runs out of steps may have up to 50 meV left. The size correction (after Kumagai and Oba) uses a static permittivity of 15 to 28 by axis.", "Each charge's spin was chosen at a k-point that splits degenerate levels, and in PBEsol unless another came close there, so a higher one may be the true one. Only the nearest neighbours are listed, so longer bonds may be left out.", "The remaining notes are on the crystal's structure and ground state.", "The gap in r²SCAN+rVV10 is typically 20 to 30% too narrow, by our tests."], "caution": "Some of these results are doubtful; see the notes after them.", "structure": {"cell": {"a": 9.232, "b": 3.694, "c": 13.888}, "sites": [["Hf", "4c", 0.1604, 0.25, 0.0498], ["Sn", "4c", 0.0439, 0.25, 0.6712], ["S", "4c", 0.0142, 0.25, 0.8933], ["S", "4c", 0.1723, 0.25, 0.4942], ["S", "4c", 0.2691, 0.25, 0.2158]], "relaxed_in": "r²SCAN+rVV10", "starting_structure": "a measured one from the Crystallography Open Database"}, "values": {"host_band_gap_eV": 1.67, "stable_charges": [1, 0, -1, -2], "transition_levels": [{"charges": "+1/0", "above_valence_band_eV": 0.75, "below_conduction_band_eV": 0.92}, {"charges": "0/-1", "above_valence_band_eV": 1.15, "below_conduction_band_eV": 0.52}, {"charges": "-1/-2", "above_valence_band_eV": 1.64, "below_conduction_band_eV": 0.03}]}, "ground_state": {"method": "r²SCAN+rVV10", "program": "our DFT code", "energy_above_hull_meV_per_atom": 0, "magnetic_order": "none"}, "notes_on_the_results": {"notes": ["VASP then ran HSE06 on five of the defect's structures and on the perfect cell, with the atoms held. Those are the states that were stable in r²SCAN or might become so, with any other spin that lay lowest in PBEsol but that neither of the two could hold, and the hybrid hasn't tested any other charge. The valence-band top is the perfect cell's highest level, moved by r²SCAN's step from its k-point to the true top, and the gap of 1.7 eV is HSE06's by our DFT code. These values leave out spin–orbit coupling, which hardly changes the ground state's gap.", "As the Fermi level rises through the gap, the defect's charge goes from +1 to 0, then −1, then −2. (+1/0) lies 0.75 eV above the valence-band top and 0.92 eV below the conduction-band bottom. (0/−1) lies 1.15 eV above the valence-band top and 0.52 eV below the conduction-band bottom. (−1/−2) lies 1.64 eV above the valence-band top and 0.03 eV below the conduction-band bottom.", "Counting from the valence-band top, the study from r²SCAN+rVV10's energies, in the same gap, has (+1/0) at 0.84 eV; (0/−1) at 1.15 eV; (−1/−2) at 1.53 eV.", "At a charge of +1, it has 6 S at 2.42 to 2.56 Å, where Hf had 6 S at 2.51 to 2.58 Å. At a charge of 0, with one unpaired electron and 85% of the atoms' spin on one Nb, it has 6 S at 2.43 to 2.58 Å, where Hf had 6 S at 2.51 to 2.58 Å. At a charge of −1, with two unpaired electrons and 85% of the atoms' spin on one Nb, it has 6 S at 2.52 to 2.63 Å, where Hf had 6 S at 2.51 to 2.58 Å. At a charge of −2, with three unpaired electrons and 78% of the atoms' spin on one Nb, it has 6 S at 2.55 to 2.63 Å, where Hf had 6 S at 2.51 to 2.58 Å.", "Where Nb has a partly filled d or f shell, its levels are less sure, since its structures and spins come from semilocal functionals, and a hybrid too can misplace such a shell. That near the conduction-band bottom, and at so high a charge, (−1/−2) may not lie in the gap at all, given the error of the correction for the cell's size."], "on_the_method": {"known_error": "Twenty donors' levels were 0.13 eV from measured ones on average, but the eight deeper than 0.1 eV were 0.3 off and the worst 1.2."}}, "run_times": {"this_property": ["Our DFT code, r²SCAN single point, 2 runs (20 atoms): 7 s (20 k-points) and 30 s (84 k-points) on 4 vCPUs (AMD EPYC).", "Our DFT code, r²SCAN single point with band energies, 2 runs (20 atoms, 20 k-points): 11 s (bands at 20 k-points) and 14 s (bands at 92 k-points) on 16 vCPUs (AMD EPYC).", "Our DFT code, HSE06 single point with band energies (20 atoms, 32 k-points, bands at 4 k-points): 3.8 min on 32 vCPUs (AMD EPYC).", "Our DFT code, r²SCAN single point with band energies (20 atoms, 48 k-points, bands at 4 k-points): 32 s on 4 vCPUs (AMD EPYC).", "Our DFT code, r²SCAN DFPT Γ-point phonons, permittivity and Born charges with their ground state (20 atoms, 60 k-points, further k-points of its own for the field's response): 3.5 min on 16 vCPUs (AMD EPYC).", "pydefect, finite-size charge corrections, 28 runs: 2 to 4 s each on 4 vCPUs, summing to 63 s.", "Its runs, timed or not, include those on the perfect crystal, and the semilocal search for the defect's structures."]}}